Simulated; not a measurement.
{"formula": "Ti6FeNi5", "space_group": "P2/m", "property": "electric field gradients and quadrupole couplings", "method": {"name": "r²SCAN", "program": "our DFT code", "known_error": "In our tests on 74 crystals, none a known magnet or with a U, 83 quadrupole couplings lay typically 10% from the measured ones, but small ones can be far off, and in four salts with nearly degenerate d orbitals Fe's Mössbauer splittings were mostly 1.6 to 3 times too large."}, "notes": ["The gradients are for atoms at rest. Vzz is the tensor's principal value of largest size. A coupling is the size of eQVzz/h, for the isotope's tabulated quadrupole moment Q (Stone, IAEA, INDC(NDS)-0833, 2021). A site's number counts its element's sites in the structure's order.", "The gradients are those of the magnetic state, whose order, uneven filling of the orbitals or slight distortion can give a site a gradient or an asymmetry that the structure's symmetry forbids. Where it makes a site's atoms differ, the largest is given. An NQR line leaves out the hyperfine field of that order, which would split it.", "The remaining notes are on the crystal's structure and ground state.", "r²SCAN puts the magnetic metals Cr, Fe and Co too low in energy beside many of their compounds, so one that has been made can seem unstable, most of all where that element is among its competing phases.", "r²SCAN can give a metal moments that are too large, or that the real one lacks, and can choose the wrong order."], "caution": "Some of these results are doubtful; see the notes after them.", "structure": {"cell": {"a": 4.36, "b": 5.838, "c": 6.591, "beta": 107.38}, "sites": [["Ti", "2i", 0, 0.2482, 0], ["Ti", "4o", 0.3593, 0.2484, 0.662], ["Fe", "1d", 0.5, 0, 0], ["Ni", "1e", 0.5, 0.5, 0], ["Ni", "2m", 0.1026, 0, 0.3236], ["Ni", "2n", 0.0994, 0.5, 0.3205]], "relaxed_in": "r²SCAN", "starting_structure": "a calculated one from the Alexandria database"}, "values": {"sites": {"Ti1": {"Vzz_1e21_V_per_m2": -1.0, "asymmetry": 0.63, "Vzz_axis": "at 67° to its shortest bond (to Ni)", "isotope": "49Ti", "quadrupole_coupling_size_MHz": 5.94, "highest_NQR_line_MHz": 1.22}, "Ti2": {"Vzz_1e21_V_per_m2": 0.31, "asymmetry": 0.87, "Vzz_axis": "at 44° to its shortest bond (to Ni)", "isotope": "49Ti", "quadrupole_coupling_size_MHz": 1.84, "highest_NQR_line_MHz": 0.361}, "Fe": {"Vzz_1e21_V_per_m2": -1.76, "asymmetry": 0.59}, "Ni1": {"Vzz_1e21_V_per_m2": 1.1, "asymmetry": 0.76, "isotope": "61Ni", "quadrupole_coupling_size_MHz": 4.31, "highest_NQR_line_MHz": 2.35}, "Ni2": {"Vzz_1e21_V_per_m2": -1.77, "asymmetry": 0.91, "isotope": "61Ni", "quadrupole_coupling_size_MHz": 6.92, "highest_NQR_line_MHz": 3.91}, "Ni3": {"Vzz_1e21_V_per_m2": -1.71, "asymmetry": 0.7, "isotope": "61Ni", "quadrupole_coupling_size_MHz": 6.69, "highest_NQR_line_MHz": 3.61}}}, "ground_state": {"method": "r²SCAN", "program": "our DFT code", "energy_above_hull_meV_per_atom": 50, "magnetic_order": "ferrimagnetic", "kind_of_order_is_decided_in_this_method": false}, "notes_on_the_results": {"notes": ["The gradient at Ni1, Ni2 and Ni3 is less sure than the known error says. In our repeats of gradients over 0.3 × 10²¹ V/m² that passed our other checks, our DFT code's and VASP's sizes differed by over a quarter at 17 of 48 sites of Ni and 12 of 44 of Ir, against 4% of all others.", "At Fe, Ni1, Ni2 and Ni3, a coarser mesh of k-points may change the gradient by up to a quarter, or by 0.04 × 10²¹ V/m² where it is small.", "Where the asymmetry is near 1, Vzz's sign and axis say little.", "The remaining notes are on the crystal's structure and ground state.", "The magnetic order is undecided, since the lowest states are too close to rank with confidence."]}, "run_times": {"this_property": ["Our DFT code, r²SCAN single point with electric field gradients, 2 runs (12 atoms, spin-polarised): 3.7 min (540 k-points) and 8.4 min (1,152 k-points) on 16 vCPUs (Intel Xeon)."]}}